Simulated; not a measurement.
{"formula": "ZnV2O6", "space_group": "C2/m", "property": "orbital make-up of the electronic states", "method": {"name": "r²SCAN, with Löwdin's projections of the states", "program": "our DFT code", "known_error": "In our tests on 61 crystals, our DFT code and VASP agreed within 0.05 eV on a centre and 1 point on a share nine times in ten, but another choice of orbitals often changes a share by 10 to 60% of itself, and typically moves a centre by 0.1 eV, or by 0.3 for an early metal's d and 0.7 for a metal's p."}, "notes": ["Our DFT code projects the states on free atoms' orbitals, made orthogonal by Löwdin's method, and our own script averages over energy, so counts and shares are approximate.", "A shell's centre is the mean energy of the middle 80% of its filled states, over all its element's atoms, and its marks are the means around their 10% and 90% points. Its count includes its share of the bonds, so a formally empty shell has one too.", "What a shell has below the lowest energy that is counted, as in the 2s bands of N, O and F, is left out, so its count can be short.", "In our tests against measurement (in arXiv:1505.05245 and arXiv:2007.11150), r²SCAN put the d states of Zn and Cd 1.6 to 3.2 eV too high.", "Energies are from the valence-band top, and states are counted down to −12 eV, or −17 for Zn 3d. A shell may have gaps between its marks, so its centre is a mean and needn't be a level. Weight in a distant band can pull a mark far out, and the centre too.", "The shares of the highest filled and the lowest empty state are means over any states that are degenerate with them. Those within 0.3 eV can differ, since a flatter band nearby can outweigh that state.", "The rest of the states lies in shells that aren't named, such as most elements' outer s, or in no orbital, as between the atoms. Most metals' empty p shells aren't projected on, so their neighbours' counts and shares take in part of that weight.", "The remaining notes are on the crystal's structure and ground state.", "A measured crystal that otherwise matches it is reported with a distortion to a lower symmetry, which the calculated one lacks.", "In our tests on thirteen oxides of pentavalent V, the gap in r²SCAN was from 13% narrower than the measured one to 30% wider, and more often wider."], "structure": {"cell": {"a": 9.265, "b": 3.478, "c": 6.633, "beta": 110.35}, "sites": [["Zn", "2a", 0, 0, 0], ["V", "4i", 0.1958, 0, 0.6607], ["O", "4i", 0.0379, 0, 0.7276], ["O", "4i", 0.3059, 0, 0.4325], ["O", "4i", 0.3458, 0, 0.8888]], "relaxed_in": "r²SCAN", "starting_structure": "a measured one from the Crystallography Open Database"}, "values": {"filled_shells": {"Zn 3d": {"electrons_per_atom": 9.9, "centre_eV": -4.45, "lower_mark_eV": -5.3, "upper_mark_eV": -2.3}, "V 3d": {"electrons_per_atom": 2.9, "centre_eV": -3.48, "lower_mark_eV": -5.2, "upper_mark_eV": -1.6}, "O 2p": {"electrons_per_atom": 4.8, "centre_eV": -2.62, "lower_mark_eV": -5.1, "upper_mark_eV": -0.7}}, "shares_within_0.3_eV_of_the_valence_band_top_percent": {"O 2p": 87, "Zn 3d": 10, "V 3d": 2, "the rest": 1}, "shares_within_0.3_eV_of_the_conduction_band_bottom_percent": {"V 3d": 77, "O 2p": 16, "the rest": 6}, "shares_of_the_highest_filled_state_percent": {"O 2p": 89, "Zn 3d": 9, "V 3d": 1, "the rest": 1}, "shares_of_the_lowest_empty_state_percent": {"V 3d": 80, "O 2p": 13, "the rest": 7}}, "ground_state": {"method": "r²SCAN", "program": "our DFT code", "energy_above_hull_meV_per_atom": 4, "magnetic_order": "none"}, "notes_on_the_results": {"notes": ["The remaining notes are on the crystal's structure and ground state.", "The crystal's relaxation began in space group C2 with 9 atoms in the primitive cell, and ended within 0.03 Å of the higher symmetry of space group C2/m."]}, "run_times": {"this_property": ["Our DFT code, r²SCAN single point with density of states (9 atoms, 256 k-points, 2,601-point k-mesh for the density of states): 17 s on 16 vCPUs (AMD EPYC)."]}}